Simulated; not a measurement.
{"formula": "Sc4PTe2S", "space_group": "P2/m", "property": "relaxed structure and formation energy", "method": {"name": "r²SCAN", "program": "dft", "known_error": "On compounds other than oxides and halides in our tests, it missed measured formation enthalpies by 0.06 eV per atom and volumes by 1.6% on average. Its competing phases and elements may have used any of our builds. Put on one zero, their energies agreed within 0.13 meV per atom in nine of ten, but about one magnetic run in fifty ended in another state."}, "notes": ["A learned potential took the relaxation's first steps, and DFT finished it. No distortion of lower symmetry was looked for, except any that an order of spins or orbitals brings, so the crystal may be unstable against one.", "The values with spin–orbit coupling rest on a further run, with no atom moved. All the others leave it out.", "The hull is built from a list of measured and predicted phases of these elements, in the same method. Most of those were relaxed by a learned potential and then loosely by DFT, which in a few left the potential's cell as it was.", "In our tests the cohesive energies of 22 transition metals missed by 0.4 eV per atom on average, and a compound carries its elements' errors in proportion.", "The states at the Fermi level are averaged over about 0.1 eV.", "A label such as Sc1 counts that element's sites, in the structure's order.", "The formation energy is relative to hcp Sc (ferromagnetic in r²SCAN, unlike the real metal; the moments lower that metal by about 40 meV per Sc atom), black P (measured enthalpies usually start from red P or else from white P, which lies higher), trigonal Te and orthorhombic S₈.", "Our list of phases has no other structure of this formula, so none was compared."], "structure": {"cell": {"a": 6.727, "b": 3.886, "c": 6.986, "beta": 108.72}, "sites": [["Sc", "2m", 0.2614, 0, 0.7975], ["Sc", "2n", 0.2297, 0.5, 0.2031], ["P", "1a", 0, 0, 0], ["Te", "1f", 0, 0.5, 0.5], ["Te", "1g", 0.5, 0, 0.5], ["S", "1e", 0.5, 0.5, 0]], "relaxed_in": "r²SCAN", "before_relaxation": {"source": "a calculated one from the Alexandria database", "space_group": "P2/m", "cell": {"a": 6.717, "b": 3.887, "c": 7.008, "beta": 108.69}, "sites": [["Sc", "2m", 0.2628, 0, 0.7985], ["Sc", "2n", 0.2301, 0.5, 0.2025], ["P", "1a", 0, 0, 0], ["Te", "1f", 0, 0.5, 0.5], ["Te", "1g", 0.5, 0, 0.5], ["S", "1e", 0.5, 0.5, 0]]}}, "values": {"formation_energy_eV_per_atom": -1.651, "energy_above_hull_meV_per_atom": 36, "cohesive_energy_eV_per_atom": 5.02, "band_gap_eV": 0.0, "states_at_fermi_level_per_eV_per_atom": 0.45, "unenhanced_sommerfeld_coefficient_mJ_per_K2_per_mol_of_atoms": 1.07, "density_g_per_cm3": 4.78, "volume_Å3_per_atom": 21.62, "magnetic_order": "none", "formation_energy_with_spin_orbit_eV_per_atom": -1.647, "band_gap_with_spin_orbit_eV": 0.0, "states_at_fermi_level_with_spin_orbit_per_eV_per_atom": 0.45, "dimensions_of_bonding": 3, "is_polar": false, "nearest_neighbours_Å": {"Sc–P": 2.59, "Sc–S": 2.63, "Sc–Te": 2.96}, "neighbours": {"Sc1": "1 P at 2.59 Å, 2 S at 2.63 Å, 3 Te (2 at 2.97 and 1 at 3.01 Å) and 3 Sc (2 at 3.50 and 1 at 3.53 Å) [ScPS₂Te₃ octahedron, angles 81 to 96°]", "Sc2": "2 P at 2.60 Å, 1 S at 2.64 Å, 3 Te (1 at 2.96 and 2 at 2.99 Å) and 3 Sc (1 at 3.46 and 2 at 3.50 Å) [ScP₂STe₃ octahedron, angles 81 to 97°]", "P": "6 Sc (2 at 2.59 and 4 at 2.60 Å)", "Te1": "6 Sc (2 at 2.96 and 4 at 2.97 Å)", "Te2": "6 Sc (4 at 2.99 and 2 at 3.01 Å)", "S": "6 Sc (4 at 2.63 and 2 at 2.64 Å)"}, "lowest_mixture_of_other_formulas": [{"formula": "Sc2PTe", "space_group": "P6_3/mmc", "share_of_atoms": 0.5, "formation_energy_eV_per_atom": -1.615, "structure_is_by_analogy": true}, {"formula": "Sc2TeS", "space_group": "P6_3/mmc", "share_of_atoms": 0.5, "formation_energy_eV_per_atom": -1.759, "structure_is_by_analogy": true}], "energy_above_that_mixture_meV_per_atom": 36}, "notes_on_the_results": {"notes": ["Through its 1 P, 3 Te and 2 S, Sc1 shares edges with 12 Sc, and corners with 6 Sc (Sc–P/S/Te–Sc 180°). Through its 2 P, 3 Te and 1 S, Sc2 shares edges with 12 Sc, and corners with 6 Sc (Sc–P/S/Te–Sc 180°).", "No lower state came from starting with parallel spins."]}, "run_times": {"relaxation_and_ground_state": ["The learned potential PET-MAD, first guess at the structure, which DFT may not use (8 atoms): 9 s on 4 vCPUs (AMD EPYC).", "r²SCAN single point, 4 runs (8 atoms): from 11 s (54 k-points, spin-polarised) to 20 s (200 k-points, spin-polarised, light settings) on 4 vCPUs (AMD EPYC), summing to 60 s.", "r²SCAN single point (8 atoms, 490 k-points): 11 s on 16 vCPUs (AMD EPYC).", "r²SCAN relaxation (8 atoms, 240 k-points, 5 steps): 11 s on 16 vCPUs (AMD EPYC).", "r²SCAN single point with band energies (8 atoms, 250 k-points, bands at 366 k-points): 12 s on 16 vCPUs (AMD EPYC).", "r²SCAN single point with density of states (8 atoms, 120 k-points, 960-point k-mesh for the density of states): 8 s on 16 vCPUs (AMD EPYC).", "r²SCAN+SOC single point with density of states (8 atoms, 120 k-points, 960-point k-mesh for the density of states): 31 s on 16 vCPUs (AMD EPYC).", "Together these used 24 vCPU-minutes."]}}